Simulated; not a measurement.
{"material": "amorphous SiO₂/largely crystalline HfO₂ with an oxide layer of 75% U and 25% Be", "family": "dipole layers between amorphous silica and largely crystalline hafnia", "design": {"dopant": "Be", "codopant": "U", "share": 75}, "added_cations_1e14_per_cm2": {"Be": 1.81, "U": 5.44}, "method": "Learned potentials made this structure. NEP89 quenched the two films, and PET-MAD relaxed them, and then, with every mass set to 25 u, melted the middle of the stack at 5000 K, held it at 3200 K for 4.5 ps, cooled it to 1400 K in 9 ps and then to 100 K, and relaxed it. r²SCAN at 500 eV (PAW, Γ point, dipole correction) then relaxed it for up to 12 steps, towards 0.12 eV/Å. Atoms tagged 0 stayed where the potentials put them, and those tagged 2 moved as one body. The undoped stacks' and crystalline oxides' values were calculated beforehand in the DFT code, with the same PAW files. A threshold shift is the vacuum step of a blank, which is the same stack with a layer of HfO₂, less this stack's.", "check_against_measurements": "This method missed its check: for six elements, differences between mean shifts were 0.32 V off, where 0.25 was allowed and predicting no change gives 0.44. That supports a large change's direction, and not its size. The other quantities are unchecked. No measured shift was compared for Be. No measured shift was compared for U.", "limits": "There is no silicon channel, gate metal or fixed charge, and the layer was put at the interface by hand. The potentials have no explicit long-range electrostatics. PET-MAD's energies favour large dipoles more than r²SCAN's do, so it probably exaggerates differences between layers. The slab's free faces can set its gap. The melt's height is fixed by an assumed volume for each oxide, which the added thickness mostly repeats.", "note": "This is one small glass. Its step scatters from glass to glass by 0.6 to 1.2 V, depending on the layer, so only the mean of many is a prediction. A state's shares are as the DFT code divides it among the atoms, and another division would give other shares.", "zero_of_the_shifts": "The blank only adds HfO₂ to HfO₂, which should shift nothing, yet its vacuum step lies 0.26 ± 0.05 V from that of the stack with no layer, for an unknown cause. So the zero of these shifts is unsure by about that much, and those from the blank were mostly more negative than the measured ones. This layer's mean shift is negative from the blank and positive from the stack with no layer, so the calculation doesn't show which way it moves a threshold.", "threshold_shift_of_all_cells_V": {"mean": -0.044, "standard_error": 0.062, "cells": 123, "mean_from_the_stack_with_no_layer": 0.228}, "r2SCAN": {"vacuum_step_hafnia_less_silica_eV": -2.124, "slab_gap_eV": 1.511, "highest_filled_state_shares": {"O": 0.93, "Si": 0.02, "Hf": 0.0, "U": 0.03, "Be": 0.02}, "lowest_empty_state_shares": {"O": 0.12, "Si": 0.0, "Hf": 0.01, "U": 0.87, "Be": 0.0}, "threshold_shift_V": 1.377, "largest_force_left_eV_per_angstrom": 0.038, "dopants": {"Be": {"effective_coordination_number": 2.96, "oxygen_bond_angstrom": 1.568, "share_of_its_oxygens_on_Si": 0.67, "share_of_its_oxygens_on_Hf": 0.33}, "U": {"effective_coordination_number": 4.8, "oxygen_bond_angstrom": 2.042, "share_of_its_oxygens_on_Si": 0.16, "share_of_its_oxygens_on_Hf": 0.77}}, "Si_O_Si_bridges": 42, "oxygens_on_one_Si": 12, "O_O_bonds": 0}, "structure_from_the_learned_potentials": {"cell_angstrom": [10.5, 10.5, 30.0], "elements": "O Si Si O Si Si O O O O O O O O Si Si O Si O O Si O Si O O O O O O O O O Si Si Si Si O Si O O O O O O O O O Si Si Si O O Si O Si Si Si O O Si O Si O O O O O O O O Si O O O O Hf O Hf Hf O O Hf O O Hf O O O O O O O O O Hf O O O O Hf Hf O Hf Hf Hf O O Hf O Hf O O Hf Hf Hf O Hf O Hf Hf O Hf O O O O O O O O O O O O Hf O O Hf O O Hf Hf O O U Be U O O O O O O O O O O U O O O O U O O O U O U O Be O", "tags": "0011110101001001111010101000011110000011100111111000010001011110000010012121122121112112222211121212122112222122222112121111111221211112222112121111111111111111111111111111", "positions_angstrom": [[3.792, 8.636, 7.81], [7.759, 6.128, 6.077], [9.904, 1.157, 9.644], [3.152, 8.566, 12.129], [0.28, 8.634, 9.163], [3.098, 8.832, 10.561], [2.529, 9.743, 5.881], [4.265, 4.961, 9.986], [0.84, 8.974, 7.684], [9.744, 7.373, 9.134], [9.82, 1.981, 8.212], [0.315, 0.647, 6.192], [3.161, 10.392, 10.203], [5.934, 2.507, 5.786], [5.158, 8.145, 8.551], [3.591, 1.197, 13.506], [8.164, 3.606, 12.149], [3.168, 1.186, 9.257], [7.38, 0.353, 15.57], [5.305, 6.587, 8.169], [1.721, 2.336, 11.494], [7.894, 6.068, 7.688], [5.428, 4.237, 10.863], [7.062, 10.428, 5.741], [6.602, 5.348, 11.112], [6.581, 5.103, 5.629], [7.075, 1.338, 7.939], [5.059, 8.904, 5.503], [7.426, 7.683, 5.668], [6.229, 0.326, 10.339], [4.59, 8.242, 10.064], [6.055, 2.928, 10.106], [8.17, 5.065, 11.449], [0.003, 4.905, 6.216], [1.467, 10.311, 6.966], [2.9, 5.617, 6.01], [6.392, 8.9, 7.809], [5.436, 4.038, 6.094], [4.735, 3.951, 12.309], [5.963, 9.306, 12.663], [8.645, 1.613, 10.551], [0.161, 3.307, 6.063], [8.515, 2.015, 5.89], [4.797, 1.108, 12.423], [1.497, 5.742, 15.977], [0.639, 1.614, 10.537], [2.889, 2.456, 10.27], [8.562, 2.003, 12.148], [6.07, 1.528, 9.236], [7.073, 1.446, 6.32], [10.377, 5.223, 7.815], [4.625, 1.343, 8.518], [3.629, 8.592, 6.174], [8.915, 5.049, 10.014], [6.535, 8.962, 6.17], [9.963, 1.967, 6.592], [4.356, 5.309, 8.434], [10.435, 7.159, 14.466], [9.2, 5.596, 5.495], [1.201, 7.262, 15.461], [2.258, 1.283, 12.617], [6.079, 0.269, 11.961], [9.985, 10.02, 9.553], [1.372, 5.433, 5.542], [4.016, 4.548, 5.423], [2.956, 5.472, 7.635], [5.168, 4.098, 7.709], [2.117, 0.875, 8.039], [9.792, 1.935, 13.135], [3.246, 7.139, 5.602], [9.157, 5.873, 8.668], [9.064, 8.919, 13.185], [4.319, 7.383, 24.577], [0.897, 2.872, 16.671], [0.822, 10.197, 24.532], [6.246, 10.29, 20.458], [2.676, 6.845, 18.972], [0.821, 3.577, 23.042], [4.322, 8.829, 23.055], [1.013, 8.17, 16.85], [6.073, 4.992, 22.561], [2.682, 10.427, 20.454], [4.146, 8.621, 17.204], [9.902, 4.156, 14.702], [4.32, 3.576, 23.044], [2.428, 1.659, 19.462], [4.325, 4.777, 16.034], [6.073, 10.242, 22.571], [0.82, 4.943, 24.517], [7.819, 10.197, 24.532], [7.823, 4.944, 24.517], [2.571, 4.991, 22.561], [2.253, 9.489, 18.756], [1.176, 3.579, 12.372], [6.216, 5.081, 20.301], [7.818, 2.139, 24.573], [6.004, 9.048, 18.884], [7.818, 7.384, 24.576], [0.842, 3.86, 20.979], [6.07, 6.239, 24.147], [6.066, 10.041, 17.095], [4.319, 2.137, 24.575], [0.821, 8.831, 23.058], [9.406, 10.122, 20.434], [2.62, 5.16, 20.236], [2.572, 2.462, 22.76], [9.571, 7.716, 22.766], [7.821, 8.83, 23.056], [9.57, 10.243, 22.576], [0.849, 7.899, 18.947], [6.07, 7.716, 22.764], [2.57, 10.243, 22.573], [9.57, 6.238, 24.147], [9.569, 0.996, 24.156], [2.57, 6.239, 24.147], [5.634, 9.079, 15.241], [8.093, 7.139, 18.045], [0.821, 2.139, 24.572], [8.027, 2.274, 19.344], [6.07, 0.992, 24.154], [4.213, 3.699, 20.873], [4.536, 7.622, 19.169], [3.506, 4.17, 18.535], [4.246, 8.992, 20.804], [4.664, 6.466, 13.748], [2.536, 8.019, 14.901], [7.91, 3.749, 20.906], [9.57, 2.464, 22.762], [4.325, 10.195, 24.529], [1.427, 0.415, 16.136], [4.322, 4.943, 24.518], [9.655, 1.137, 19.236], [0.846, 9.348, 20.839], [9.158, 3.841, 18.599], [4.259, 8.411, 13.719], [9.571, 4.991, 22.56], [6.069, 2.464, 22.761], [7.819, 3.578, 23.043], [2.571, 7.717, 22.765], [1.122, 4.637, 18.775], [8.251, 5.333, 14.603], [2.57, 0.994, 24.155], [6.635, 4.342, 14.469], [0.821, 7.383, 24.576], [4.236, 2.472, 18.998], [9.537, 7.426, 13.241], [2.748, 9.822, 16.555], [8.85, 6.07, 12.554], [6.706, 0.934, 18.544], [0.787, 6.49, 20.612], [10.046, 6.366, 18.264], [3.556, 10.35, 14.42], [8.117, 6.153, 20.101], [3.858, 2.467, 14.479], [7.624, 8.614, 16.844], [9.437, 8.655, 19.019], [4.488, 6.178, 20.594], [7.605, 9.233, 14.493], [7.764, 1.038, 20.908], [8.41, 5.751, 16.547], [6.15, 6.434, 18.666], [4.32, 0.76, 17.319], [9.832, 5.049, 20.274], [4.575, 0.988, 20.431], [7.525, 7.29, 14.363], [7.749, 8.997, 20.993], [4.498, 4.483, 14.267], [1.63, 8.282, 10.038], [0.137, 4.478, 16.951], [6.159, 3.501, 19.032], [0.051, 3.247, 13.459], [7.386, 0.97, 12.661]]}, "structure_after_r2SCAN": {"cell_angstrom": [10.5, 10.5, 30.0], "elements": "O Si Si O Si Si O O O O O O O O Si Si O Si O O Si O Si O O O O O O O O O Si Si Si Si O Si O O O O O O O O O Si Si Si O O Si O Si Si Si O O Si O Si O O O O O O O O Si O O O O Hf O Hf Hf O O Hf O O Hf O O O O O O O O O Hf O O O O Hf Hf O Hf Hf Hf O O Hf O Hf O O Hf Hf Hf O Hf O Hf Hf O Hf O O O O O O O O O O O O Hf O O Hf O O Hf Hf O O U Be U O O O O O O O O O O U O O O O U O O O U O U O Be O", "tags": "0011110101001001111010101000011110000011100111111000010001011110000010012121122121112112222211121212122112222122222112121111111221211112222112121111111111111111111111111111", "positions_angstrom": [[3.792, 8.636, 7.81], [7.759, 6.128, 6.077], [9.924, 1.117, 9.61], [3.123, 8.497, 12.078], [0.265, 8.61, 9.147], [3.075, 8.791, 10.514], [2.529, 9.743, 5.881], [4.272, 4.942, 9.99], [0.84, 8.974, 7.684], [9.728, 7.348, 9.176], [9.82, 1.981, 8.212], [0.315, 0.647, 6.192], [3.164, 10.349, 10.175], [5.934, 2.507, 5.786], [5.158, 8.145, 8.551], [3.635, 1.012, 13.513], [8.187, 3.459, 12.169], [3.179, 1.15, 9.239], [7.558, -0.06, 15.521], [5.305, 6.587, 8.169], [1.775, 2.198, 11.48], [7.894, 6.068, 7.688], [5.399, 4.158, 10.855], [7.062, 10.428, 5.741], [6.606, 5.221, 11.167], [6.581, 5.103, 5.629], [7.075, 1.338, 7.939], [5.059, 8.904, 5.503], [7.426, 7.683, 5.668], [6.243, 0.275, 10.284], [4.583, 8.215, 10.062], [6.078, 2.886, 10.095], [8.179, 4.881, 11.366], [0.003, 4.905, 6.216], [1.467, 10.311, 6.966], [2.9, 5.617, 6.01], [6.392, 8.9, 7.809], [5.436, 4.038, 6.094], [4.688, 3.754, 12.261], [6.062, 9.113, 12.483], [8.654, 1.561, 10.508], [0.161, 3.307, 6.063], [8.515, 2.015, 5.89], [4.858, 0.928, 12.45], [1.629, 5.331, 15.626], [0.672, 1.512, 10.518], [2.923, 2.395, 10.279], [8.59, 1.848, 12.11], [6.073, 1.504, 9.215], [7.073, 1.446, 6.32], [10.377, 5.223, 7.815], [4.625, 1.343, 8.518], [3.629, 8.592, 6.174], [8.874, 4.918, 9.924], [6.535, 8.962, 6.17], [9.963, 1.967, 6.592], [4.356, 5.309, 8.434], [10.593, 6.949, 14.257], [9.2, 5.596, 5.495], [1.351, 6.886, 15.24], [2.315, 1.135, 12.603], [6.12, 0.13, 11.89], [9.954, 9.982, 9.527], [1.372, 5.433, 5.542], [4.016, 4.548, 5.423], [2.956, 5.472, 7.635], [5.168, 4.098, 7.709], [2.117, 0.875, 8.039], [9.842, 1.713, 13.054], [3.246, 7.139, 5.602], [9.157, 5.873, 8.668], [9.152, 8.624, 12.881], [4.567, 6.66, 24.313], [1.086, 2.529, 16.116], [1.07, 9.475, 24.268], [6.49, 9.6, 20.224], [2.88, 6.157, 18.694], [1.069, 2.855, 22.778], [4.57, 8.107, 22.791], [1.188, 7.674, 16.696], [6.321, 4.27, 22.297], [2.948, 9.765, 20.247], [4.402, 8.114, 16.962], [9.928, 3.884, 14.544], [4.568, 2.854, 22.781], [2.687, 0.982, 19.231], [4.42, 4.799, 15.945], [6.321, 9.52, 22.307], [1.068, 4.22, 24.254], [8.067, 9.474, 24.268], [8.071, 4.221, 24.254], [2.819, 4.269, 22.298], [2.554, 8.784, 18.587], [1.226, 3.431, 12.358], [6.465, 4.445, 20.036], [8.066, 1.416, 24.309], [6.294, 8.339, 18.652], [8.066, 6.661, 24.312], [1.094, 3.173, 20.681], [6.318, 5.516, 23.884], [6.273, 9.442, 16.902], [4.567, 1.414, 24.312], [1.069, 8.108, 22.794], [9.645, 9.488, 20.19], [2.833, 4.463, 19.939], [2.82, 1.74, 22.496], [9.819, 6.994, 22.502], [8.069, 8.108, 22.792], [9.818, 9.52, 22.312], [1.093, 7.27, 18.757], [6.318, 6.993, 22.501], [2.818, 9.521, 22.309], [9.818, 5.515, 23.884], [9.817, 0.273, 23.893], [2.818, 5.516, 23.884], [5.825, 8.741, 14.988], [8.272, 6.673, 17.862], [1.069, 1.417, 24.308], [8.244, 1.61, 19.094], [6.318, 0.269, 23.89], [4.442, 3.011, 20.606], [4.737, 6.961, 18.88], [3.679, 3.424, 18.268], [4.501, 8.298, 20.546], [4.727, 6.266, 13.53], [2.688, 7.7, 14.749], [8.157, 3.066, 20.641], [9.818, 1.741, 22.498], [4.573, 9.472, 24.265], [1.548, -0.067, 16.248], [4.57, 4.22, 24.254], [9.868, 0.485, 18.957], [1.08, 8.664, 20.581], [9.354, 3.198, 18.309], [4.367, 8.193, 13.521], [9.82, 4.269, 22.296], [6.317, 1.741, 22.497], [8.068, 2.856, 22.779], [2.819, 6.995, 22.501], [1.307, 4.019, 18.45], [8.249, 5.04, 14.402], [2.819, 0.271, 23.891], [6.582, 4.107, 14.405], [1.069, 6.661, 24.312], [4.512, 1.782, 18.784], [9.656, 7.132, 13.065], [2.922, 9.341, 16.437], [8.961, 5.835, 12.428], [6.825, 0.31, 18.399], [1.015, 5.813, 20.377], [10.227, 5.769, 18.064], [3.636, 10.117, 14.382], [8.359, 5.51, 19.906], [3.874, 2.284, 14.498], [7.848, 8.13, 16.605], [9.676, 8.053, 18.771], [4.699, 5.491, 20.294], [7.776, 8.985, 14.216], [8.01, 0.363, 20.667], [8.584, 5.349, 16.34], [6.388, 5.798, 18.431], [4.528, 0.256, 17.132], [10.061, 4.374, 19.988], [4.81, 0.312, 20.26], [7.676, 7.015, 14.211], [8.006, 8.312, 20.726], [4.485, 4.324, 14.211], [1.609, 8.244, 10.014], [0.255, 4.03, 16.629], [6.4, 2.878, 18.769], [0.112, 3.015, 13.366], [7.446, 0.776, 12.622]]}, "run_times": ["melt and quench of 2 cells with the learned potential PET-MAD, 64 runs (172 atoms): 2,895 to 4,950 s each on 4 vCPUs (AMD EPYC, Intel Xeon).", "r²SCAN relaxation, 128 runs (172 atoms): 465 to 4,455 s each on 16 vCPUs (AMD EPYC, Intel Xeon).", "HSE06 single point, 4 runs (172 atoms): 569 to 924 s each on 16 vCPUs (AMD EPYC)."]}